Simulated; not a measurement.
{"formula": "Ca5MgTe6", "space_group": "C2/m", "property": "point defect", "of": {"defect": "Ca on Mg's site"}, "method": {"name": "HSE06 supercell at one k-point, with the atoms held where r²SCAN+rVV10 left them after a search in PBEsol, and corrected for its size", "program": "VASP 6.6.1, with our DFT code for the band gap and the permittivities, and pydefect 0.10.1 for the correction"}, "notes": ["Charges from +2 to −2 were calculated, in a supercell of 48 atoms whose images lie 11.8 Å apart. There, at one mean-value k-point, away from Γ, VASP relaxed 15 defect structures with PBEsol, and then, with r²SCAN+rVV10, the best at each charge that the defect held. A relaxation stops, often at its first step in the second functional, once it is predicted to gain under 4 meV more in the first or 8 meV in the second, and that gain is counted. One that runs out of steps may have up to 50 meV left. The size correction (after Kumagai and Oba) uses a static permittivity of 13.2 to 13.5 by axis.", "An electron that might trap itself beside it wasn't sought. Only the nearest neighbours are listed, so longer bonds may be left out.", "The remaining notes are on the crystal's structure and ground state.", "The gap in r²SCAN+rVV10 is typically 20 to 30% too narrow, by our tests.", "With spin–orbit coupling a gap in r²SCAN+rVV10 is usually too narrow, so it needn't be nearer the real one than the gap without."], "structure": {"cell": {"a": 7.693, "b": 13.328, "c": 7.691, "beta": 109.49}, "sites": [["Ca", "2a", 0, 0, 0], ["Ca", "4g", 0, 0.3307, 0], ["Ca", "4h", 0, 0.166, 0.5], ["Mg", "2d", 0, 0.5, 0.5], ["Te", "4i", 0.2592, 0, 0.7438], ["Te", "8j", 0.2425, 0.3384, 0.7435]], "relaxed_in": "r²SCAN+rVV10", "starting_structure": "a calculated one from the Alexandria database"}, "values": {"host_band_gap_eV": 2.37, "stable_charges": [0], "transition_levels": []}, "ground_state": {"method": "r²SCAN+rVV10", "program": "our DFT code", "energy_above_hull_meV_per_atom": 21, "magnetic_order": "none"}, "repeats": [{"of": "the study of a defect in HSE06", "report": ["Our DFT code repeated one HSE06 run for each charge that counts, on the structure that was picked from VASP's runs, with its own PAW files. Counting from the valence-band top, it has no level in the gap. VASP's values are in brackets. The gap, the step from the supercell's k-point to the true valence-band top and the permittivity weren't repeated. Our DFT code's orbitals weren't examined, so VASP's runs decide which states count.", "VASP finds no donor level, and the states that our DFT code repeated give none. VASP finds no acceptor level, and the states that our DFT code repeated give none."], "run_times": {"this_calculation": ["Our DFT code, HSE06 single point, 2 runs (48 atoms, 1 k-point): 2.1 to 2.2 min each on 16 vCPUs (Intel Xeon).", "Our DFT code, r²SCAN+rVV10 single point with band energies (12 atoms, 4×4×4 k-mesh, bands at 26 k-points): 16 s on 16 vCPUs (Intel Xeon).", "Together these used 74 vCPU-minutes."]}}], "notes_on_the_results": {"notes": ["VASP then ran HSE06 on one of the defect's structures and on the perfect cell, with the atoms held. Those are the states that were stable in r²SCAN or might become so, and the hybrid hasn't tested any other charge. The valence-band top is the perfect cell's highest level, moved by r²SCAN's step from its k-point to the true top, and the gap of 2.4 eV is HSE06's by our DFT code. These values leave out spin–orbit coupling, which narrows the ground state's gap by 0.27 eV.", "The defect is neutral at every Fermi level, with no level found in the gap. No positive state was found to be stable in the gap. No negative state was found to be stable in the gap.", "Counting from the valence-band top, the study from r²SCAN+rVV10's energies, in the same gap, has no level in the gap.", "At a charge of 0, it has 6 Te at 3.14 Å, where Mg had 6 Te at 3.05 Å."], "on_the_method": {"known_error": "This sort of defect wasn't checked systematically, but donors' levels deeper than 0.1 eV were 0.3 eV from measured ones on average, and anion vacancies' 0.5 eV."}}, "run_times": {"this_property": ["Our DFT code, r²SCAN single point, 2 runs (12 atoms): 12 s (3×3×3 k-mesh) and 20 s (5×5×5 k-mesh) on 4 vCPUs (AMD EPYC).", "Our DFT code, r²SCAN single point with band energies (12 atoms, 3×3×3 k-mesh, bands at 73 k-points): 13 s on 16 vCPUs (AMD EPYC).", "Our DFT code, r²SCAN single point with band energies, 2 runs (12 atoms, 3×3×3 k-mesh): 17 s (bands at 23 k-points) and 18 s (bands at 32 k-points) on 4 vCPUs (AMD EPYC).", "Our DFT code, HSE06 single point with band energies, 2 runs (12 atoms, 3×3×3 k-mesh): 82 s (bands at 1 k-point) and 2.7 min (bands at 3 k-points) on 16 vCPUs (AMD EPYC).", "Our DFT code, r²SCAN single point with band energies (12 atoms, 4×4×4 k-mesh, bands at 4 k-points): 11 s on 4 vCPUs (AMD EPYC).", "Our DFT code, r²SCAN DFPT Γ-point phonons, permittivity and Born charges with their ground state (12 atoms, 36 k-points, further k-points of its own for the field's response): 73 s on 16 vCPUs (AMD EPYC).", "pydefect, finite-size charge corrections, 13 runs: 2 to 3 s each on 4 vCPUs (AMD EPYC), summing to 27 s.", "Its runs, timed or not, include those on the perfect crystal, and the semilocal search for the defect's structures."]}}